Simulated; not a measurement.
{"material": "AlN with Mg on 12.5% of the cation sites and Hf on 12.5% of the cation sites, with the dopants in quasi-random arrangement 2, stress-free", "series": ["AlN with 6 Mg on cation sites and 6 Hf on cation sites, in a cell of 48 formula units, stress-free: the dopants' arrangement changes", "AlN with n Mg on cation sites and n Hf on cation sites, in a cell of 48 formula units, with the dopants in quasi-random arrangement 2, stress-free: the number n changes"], "method": "Plane-wave PAW DFT in our DFT code, with static nuclei, in a neutral periodic cell of 48 formula units, Al36Mg6Hf6N48. Structures were searched with the learned potential PET-MAD, which also proposed the steps, and relaxed on r²SCAN+rVV10's forces at the k-point (¼, ¼, ¼). Values in r²SCAN, PBEsol and LDA are each relaxed again in that functional, on its own lattice, and HSE06's are single points on the r²SCAN+rVV10 structures. Energies, gaps and charges are taken on four k-points that include Γ, after a search for lower electronic states, which also tries spin in the main method, and in the others if the gap is narrow. A gap is between the last filled and the first empty level there, a defect's included. The smooth cutoff is centred at 570 eV, or 510 eV in HSE06. The cell's size and c/a are free, and it keeps its hexagonal or cubic shape. The cations are in one fixed quasi-random arrangement. Coordinations are Hoppe's effective ones, with their weighted bond lengths. The layered structure is the wurtzite's own cell, relaxed with each column's mean buckling held at zero, so it needn't be a minimum. Rock salt and zinc blende have a quasi-random arrangement of their own. Two cells' levels are lined up by the mean electrostatic potential at their N atoms. There is no vibrational, surface or interface energy.", "known_errors": ["The checks against measurements give mean differences, for r²SCAN+rVV10 unless another method is named. Our marks were set beforehand. A value's is in brackets, and changes between compositions or stresses have to be within 50% of their size, with 80% going the right way.", "The lattice constant a, against AlScN and GaScN films: 0.8% off on 13 values (mark 1%); the changes are 31% off; 9 of 9 go the right way. This met our marks.", "The ratio c/a, against AlScN, AlBN, GaScN and ZnMgO films: 0.9% off on 20 values (mark 1.5%); the changes are 33% off; 12 of 12 go the right way. This met our marks.", "The HSE06 gap, against AlScN, AlBN, AlYN and ZnMgO films: 12% off on 13 values (mark 10%); the changes are 39% off; 7 of 8 go the right way. This missed our marks.", "The dopant's share past which rock salt is lower than wurtzite, against where it first appears in films: 33% off on 4 values (mark 25%). This missed our marks. It's 49% against 35 to 40% in AlScN, 37% against 58% in ZnMgO, and 19% against 30% in AlCrN.", "Other dopants weren't checked, nor the effects of vacancies or strain.", "VASP's r²SCAN+rVV10 differs by 1% on 7 energies (of 339 meV per formula unit on average).", "In undoped crystals, on 33 energies (of 350 meV per formula unit on average), the differences from the RPA are 3% for r²SCAN+rVV10, 5% for r²SCAN, 9% for PBEsol, 6% for LDA and 4% for HSE06.", "A doped cell's stress-free phases are searched twice, the second time harder. So a lower form may remain.", "Another quasi-random arrangement of the dopants changed 36 energies between phases by 5% on average, and 27 meV per formula unit at most."], "energy_over_the_wurtzite_phase_meV_per_formula_unit": {"layered hexagonal (held flat)": {"r²SCAN+rVV10": 121.9, "r²SCAN": 132.0, "PBEsol": 91.3, "LDA": 85.3, "HSE06": 120.7, "methods_agree_on_the_sign": "yes"}, "rock salt": {"r²SCAN+rVV10": 197.1, "r²SCAN": 240.5, "PBEsol": 118.2, "LDA": 103.8, "HSE06": 196.8, "methods_agree_on_the_sign": "yes"}, "zinc blende": {"r²SCAN+rVV10": 113.3, "r²SCAN": 112.8, "PBEsol": 105.6, "LDA": 108.5, "HSE06": 118.5, "methods_agree_on_the_sign": "yes"}}, "lowest_of_these": {"r²SCAN+rVV10": "wurtzite", "r²SCAN": "wurtzite", "PBEsol": "wurtzite", "LDA": "wurtzite", "HSE06": "wurtzite"}, "changes": {"from": "AlN with Mg on 12.5% of the cation sites and Hf on 12.5% of the cation sites, stress-free", "the wurtzite phase's own energy, in meV per formula unit": {"r²SCAN+rVV10": -12.8, "r²SCAN": -12.9, "PBEsol": -11.8, "LDA": -12.0, "HSE06": -12.6, "methods_agree_on_the_sign": "yes"}, "the layered hexagonal (held flat) phase's energy over the wurtzite phase's, in meV per formula unit": {"r²SCAN+rVV10": 11.3, "r²SCAN": 11.2, "PBEsol": 10.3, "LDA": 10.7, "HSE06": 10.7, "methods_agree_on_the_sign": "yes"}, "the rock salt phase's energy over the wurtzite phase's, in meV per formula unit": {"r²SCAN+rVV10": 43.4, "r²SCAN": 42.8, "PBEsol": 40.6, "LDA": 43.2, "HSE06": 41.8, "methods_agree_on_the_sign": "yes"}, "the zinc blende phase's energy over the wurtzite phase's, in meV per formula unit": {"r²SCAN+rVV10": 61.1, "r²SCAN": 61.1, "PBEsol": 57.8, "LDA": 59.4, "HSE06": 61.0, "methods_agree_on_the_sign": "yes"}, "the wurtzite phase's gap, in eV": {"r²SCAN+rVV10": 0.76, "r²SCAN": 0.76, "PBEsol": 0.69, "LDA": 0.71, "HSE06": 0.79, "methods_agree_on_the_sign": "yes"}, "the wurtzite phase's last filled and first empty levels, in eV": {"HSE06": [-0.38, 0.41]}}, "phases": {"wurtzite": {"search": "PET-MAD relaxed 51 starts, of which 51 kept this phase, and r²SCAN+rVV10 refined 2.", "r²SCAN+rVV10": {"a_A": 3.205, "c_A": 5.01, "c_over_a": 1.563, "mean_u": 0.3884, "least_and_most_buckling_of_a_column_A": [0.38, 0.65], "volume_per_cation_site_A3": 22.29, "by_element": {"Al": {"coordination": 4.0, "bond_A": 1.899, "bader_charge_e": 2.5}, "Hf": {"coordination": 4.0, "bond_A": 2.036, "bader_charge_e": 2.33}, "Mg": {"coordination": 4.0, "bond_A": 2.059, "bader_charge_e": 1.7}, "N": {"coordination": 3.8, "bond_A": 1.926, "bader_charge_e": -2.37}}}, "r²SCAN": {"a_A": 3.209, "c_A": 5.021}, "PBEsol": {"a_A": 3.214, "c_A": 5.012}, "LDA": {"a_A": 3.188, "c_A": 4.968}, "gap_eV": {"r²SCAN+rVV10": 3.25, "r²SCAN": 3.27, "PBEsol": 2.8, "LDA": 2.78, "HSE06": 4.08}}, "layered hexagonal (held flat)": {"r²SCAN+rVV10": {"a_A": 3.382, "c_A": 4.249, "c_over_a": 1.256, "mean_u": 0.5, "least_and_most_buckling_of_a_column_A": [0.0, 0.0], "volume_per_cation_site_A3": 21.04, "by_element": {"Al": {"coordination": 4.5, "bond_A": 1.957, "bader_charge_e": 2.52}, "Hf": {"coordination": 4.8, "bond_A": 2.08, "bader_charge_e": 2.35}, "Mg": {"coordination": 4.8, "bond_A": 2.095, "bader_charge_e": 1.71}, "N": {"coordination": 4.5, "bond_A": 1.984, "bader_charge_e": -2.4}}}, "r²SCAN": {"a_A": 3.386, "c_A": 4.256}, "PBEsol": {"a_A": 3.393, "c_A": 4.246}, "LDA": {"a_A": 3.366, "c_A": 4.205}, "gap_eV": {"r²SCAN+rVV10": 2.09, "r²SCAN": 2.12, "PBEsol": 1.72, "LDA": 1.67, "HSE06": 2.88}, "last_filled_and_first_empty_levels'_shifts_from_the_wurtzite_phase_eV": {"HSE06": [0.76, -0.44]}}, "rock salt": {"search": "PET-MAD relaxed 51 starts, of which 51 kept this phase, and r²SCAN+rVV10 refined 2.", "r²SCAN+rVV10": {"a_A": 4.163, "volume_per_cation_site_A3": 18.04, "by_element": {"Al": {"coordination": 5.8, "bond_A": 2.048, "bader_charge_e": 2.53}, "Mg": {"coordination": 5.9, "bond_A": 2.147, "bader_charge_e": 1.71}, "Hf": {"coordination": 5.9, "bond_A": 2.132, "bader_charge_e": 2.41}, "N": {"coordination": 5.8, "bond_A": 2.068, "bader_charge_e": -2.41}}}, "r²SCAN": {"a_A": 4.169}, "PBEsol": {"a_A": 4.17}, "LDA": {"a_A": 4.135}, "gap_eV": {"r²SCAN+rVV10": 2.13, "r²SCAN": 2.17, "PBEsol": 1.63, "LDA": 1.56, "HSE06": 2.87}, "last_filled_and_first_empty_levels'_shifts_from_the_wurtzite_phase_eV": {"HSE06": [0.51, -0.7]}}, "zinc blende": {"search": "PET-MAD relaxed 51 starts, of which 51 kept this phase, and r²SCAN+rVV10 refined 2.", "r²SCAN+rVV10": {"a_A": 4.479, "volume_per_cation_site_A3": 22.46, "by_element": {"Al": {"coordination": 3.9, "bond_A": 1.9, "bader_charge_e": 2.49}, "Mg": {"coordination": 3.9, "bond_A": 2.052, "bader_charge_e": 1.69}, "Hf": {"coordination": 3.9, "bond_A": 2.035, "bader_charge_e": 2.29}, "N": {"coordination": 3.8, "bond_A": 1.926, "bader_charge_e": -2.36}}}, "r²SCAN": {"a_A": 4.485}, "PBEsol": {"a_A": 4.487}, "LDA": {"a_A": 4.451}, "gap_eV": {"r²SCAN+rVV10": 1.48, "r²SCAN": 1.52, "PBEsol": 1.08, "LDA": 1.06, "HSE06": 2.15}, "last_filled_and_first_empty_levels'_shifts_from_the_wurtzite_phase_eV": {"HSE06": [0.85, -1.08]}}}, "r²SCAN+rVV10_structure_of_the_wurtzite_phase": {"cell_A": [[9.616, 0.0, 0.0], [0.0, 11.103, 0.0], [0.0, 0.0, 10.02]], "fractional_positions": {"Al": "0.9964 0.9995 0.0026; 0.1581 0.2507 0.0047; 0.0036 0.1645 0.2513; 0.1647 0.4166 0.2596; 0.9992 0.9975 0.5001; 0.1640 0.2516 0.5002; 0.0080 0.1647 0.7507; 0.1645 0.4150 0.7463; 0.1626 0.7519 0.0015; 0.0002 0.6695 0.2557; 0.1619 0.9171 0.2547; 0.9990 0.5032 0.5022; 0.1638 0.7504 0.4983; 0.0061 0.6731 0.7463; 0.1604 0.9155 0.7461; 0.3260 0.1625 0.2583; 0.4930 0.2510 0.5020; 0.3194 0.1683 0.7450; 0.4929 0.4196 0.7476; 0.3272 0.6719 0.2552; 0.5034 0.9179 0.2580; 0.3240 0.5052 0.5059; 0.3256 0.6703 0.7535; 0.6725 0.9946 0.0068; 0.8399 0.2442 0.0051; 0.6709 0.1611 0.2610; 0.8374 0.4149 0.2554; 0.6722 0.9928 0.4966; 0.8436 0.2505 0.4956; 0.8379 0.4124 0.7478; 0.6726 0.5018 0.0001; 0.8348 0.7524 0.0042; 0.6734 0.6705 0.2591; 0.6740 0.4960 0.5005; 0.8407 0.7539 0.4965; 0.8424 0.9176 0.7508", "Hf": "0.9978 0.5025 0.9960; 0.3293 0.9949 0.9867; 0.5043 0.2480 0.9942; 0.4970 0.4225 0.2520; 0.6731 0.1650 0.7312; 0.6705 0.6637 0.7375", "Mg": "0.3305 0.0002 0.5043; 0.3279 0.5076 0.9935; 0.5010 0.7469 0.0036; 0.4966 0.7492 0.4868; 0.4981 0.9127 0.7413; 0.8374 0.9171 0.2479", "N": "0.0129 0.0086 0.1869; 0.1667 0.2534 0.1945; 0.0025 0.1655 0.4407; 0.1613 0.4169 0.4493; 0.0007 0.0038 0.6930; 0.1624 0.2529 0.6897; 0.0002 0.1652 0.9424; 0.1601 0.4057 0.9346; 0.0012 0.4980 0.2011; 0.1623 0.7522 0.1922; 0.9999 0.6646 0.4442; 0.1541 0.9111 0.4408; 0.9976 0.5038 0.6982; 0.1652 0.7521 0.6879; 0.9983 0.6772 0.9363; 0.1472 0.9100 0.9371; 0.3310 0.9996 0.1978; 0.5001 0.2425 0.1996; 0.3301 0.1816 0.4423; 0.4991 0.4196 0.4552; 0.3184 0.0066 0.7166; 0.4847 0.2534 0.6975; 0.3201 0.1773 0.9385; 0.5114 0.4218 0.9411; 0.3202 0.5047 0.2010; 0.5019 0.7467 0.2149; 0.3154 0.6599 0.4408; 0.5101 0.9268 0.4421; 0.3277 0.4999 0.6970; 0.4907 0.7365 0.6956; 0.3173 0.6778 0.9378; 0.5127 0.9242 0.9478; 0.6593 0.0078 0.1923; 0.8333 0.2497 0.1964; 0.6687 0.1721 0.4568; 0.8373 0.4140 0.4437; 0.6822 0.9932 0.6866; 0.8534 0.2540 0.6861; 0.6837 0.1599 0.9383; 0.8252 0.4052 0.9396; 0.6788 0.5022 0.1915; 0.8366 0.7385 0.1903; 0.6850 0.6568 0.4509; 0.8372 0.9170 0.4504; 0.6681 0.4801 0.6896; 0.8488 0.7576 0.6883; 0.6840 0.6588 0.9415; 0.8344 0.9159 0.9447"}}, "run_times": ["one phase's search with PET-MAD, and its r²SCAN+rVV10 relaxations in our DFT code, 6 runs (96 atoms): 91 to 272 s each on 8 vCPUs (AMD EPYC 9755, Intel Xeon).", "one route's r²SCAN+rVV10 relaxations and elastic bands in our DFT code, with starts and steps from PET-MAD (96 atoms): 593 s on 8 vCPUs (AMD EPYC 9755).", "r²SCAN+rVV10 single points in our DFT code, with a search for lower electronic states and Bader charges (96 atoms): 787 s on 8 vCPUs (AMD EPYC 9755).", "the phases, bands and saddle relaxed again in r²SCAN, in our DFT code, with steps from PET-MAD (96 atoms): 614 s on 8 vCPUs (AMD EPYC 9755).", "r²SCAN single points in our DFT code, with a search for lower electronic states (96 atoms): 311 s on 8 vCPUs (AMD EPYC 9755).", "the phases, bands and saddle relaxed again in PBEsol, in our DFT code, with steps from PET-MAD (96 atoms): 323 s on 8 vCPUs (AMD EPYC 9755).", "PBEsol single points in our DFT code, with a search for lower electronic states (96 atoms): 69 s on 8 vCPUs (AMD EPYC 9755).", "the phases, bands and saddle relaxed again in LDA, in our DFT code, with steps from PET-MAD (96 atoms): 288 s on 8 vCPUs (AMD EPYC 9755).", "LDA single points in our DFT code, with a search for lower electronic states (96 atoms): 80 s on 8 vCPUs (AMD EPYC 9755).", "HSE06 single points in our DFT code, with a search for lower electronic states (96 atoms): 57 s on one H100."]}